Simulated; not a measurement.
{"series": "Ti adatoms on faces of Ni", "what_changes": "the face", "about": "These values are gathered from the members' own records, and the series may have further members that aren't given here. A pair of members is compared in the methods that have both. The methods disagree on it if two put it in opposite orders, each by more than any stated margin, and it's otherwise too close to tell if one is within that margin. Signs are counted likewise. A percentage is null where the mean size is within the margin. Agreement between methods doesn't show that they're right.", "quantities": [{"quantity": "barrier for hopping, in the easiest direction, in eV", "methods_and_checks": ["Plane-wave PAW in the DFT code. Sites and paths were searched on a learned potential that was corrected to each member's first method, and were converged in every semilocal one, while any hybrid's values are single points. A barrier for hopping is the highest saddle on the lowest route that was found from the adatom's lowest site to a copy of it, less that site's energy. On flat faces, mostly of metals, r²SCAN+rVV10's barriers have a median error of 26% against 87 measurements, which misses our mark of 20%."], "members": [{"member": "Ni(100)", "RPBE": 0.607, "r²SCAN+rVV10": 0.526}, {"member": "Ni(111)", "RPBE": 0.119, "r²SCAN+rVV10": 0.117}], "agreement": {"margin": 0.02, "r²SCAN+rVV10 against RPBE": {"on_each_member's_sign": {"agree": 2, "disagree": 0}, "on_each_pair's_order": {"agree": 1, "disagree": 0}, "mean_difference": -0.0415, "mean_absolute_difference_as_percent_of_the_mean_size": 11.4, "mean_absolute_difference_in_changes_between_members_as_percent_of_their_mean_size": 16.2}}}, {"quantity": "adsorption energy, in eV", "methods_and_checks": ["Plane-wave PAW in the DFT code. Sites and paths were searched on a learned potential that was corrected to each member's first method, and were converged in every semilocal one, while any hybrid's values are single points. An adsorption energy is from the clean slab and the free atom, and is negative where the atom binds. Against 26 measured adsorption energies of metal atoms, nearly all on metals, r²SCAN+rVV10's median error is 26% (0.53 eV; always guessing the measured median gives 15%), and it binds too strongly in 21. That misses our mark of 10%."], "members": [{"member": "Ni(100)", "RPBE": -5.192, "r²SCAN+rVV10": -5.344}, {"member": "Ni(111)", "RPBE": -4.891, "r²SCAN+rVV10": -4.933}], "agreement": {"margin": 0.02, "r²SCAN+rVV10 against RPBE": {"on_each_member's_sign": {"agree": 2, "disagree": 0}, "on_each_pair's_order": {"agree": 1, "disagree": 0}, "mean_difference": -0.097, "mean_absolute_difference_as_percent_of_the_mean_size": 1.9, "mean_absolute_difference_in_changes_between_members_as_percent_of_their_mean_size": 36.5}}}]}